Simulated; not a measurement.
{"step": "CH3CH2OH* → CH3CHOH* + H*", "face": "Co(0001)", "about": "Part of a network of reactions for the thermal atomic layer deposition of Co on itself. The slab was cut from the crystal at rev-vdW-DF2's lattice (a = 2.478, c = 4.003 Å), and is 6.0 Å thick, with its lowest 50% of atoms held. It's a magnet in rev-vdW-DF2, with up to 1.7 μB on an atom, and the learned potentials that proposed its structures take no spin. In rev-vdW-DF2's tests of this slab with Cl, CO and an adatom, a finer k-mesh than the energies' moved an energy of adsorption by up to 0.02 eV (1.2%), a wider cell (where the site was the same) by 0.01 eV (0.7%), and more held layers by 0.02 eV (0.9%), where the percentages are of those energies' mean size. r²SCAN+rVV10 makes the clean slab a stronger magnet than rev-vdW-DF2 does (1.80 μB an atom against 1.67), and can stand apart on it: counted from CH₄ and H₂, it puts a C atom 0.67 eV higher, against at most 0.13 on the pure metals without spin.", "method": "Plane-wave PAW DFT in our DFT code. rev-vdW-DF2 made the structures and vibrations, from starts that learned potentials proposed, and r²SCAN+rVV10, optB88-vdW and RPBE are single points on those structures. optB88-vdW is close kin to rev-vdW-DF2, so their agreement shows little, and RPBE has no dispersion, so it binds large fragments too weakly. A star marks what is adsorbed. Each fragment is alone in its cell on a clean face, where a film that grows is crowded and rough. Energies are electronic, with no zero-point energy unless they say so. The slab is Co64, with its lowest 32 atoms held, in a cell of 0.85 nm² by 25 Å, with a dipole correction. Its k-mesh is 2×2 shifted for structures and 3×3 shifted for energies, which are extrapolated from a Gaussian smearing of 0.2 eV. Each energy had a search for lower electronic states. rev-vdW-DF2's also tested for a magnet, and the other methods have spin only where it found one. Wavenumbers are with the slab held still, so by the reduced mass the stretch of a bond to one of its atoms is too low, by up to about half where that atom is much the lighter. Reactants and products are each at their lowest found, and apart, from runs that aren't among those timed here. Free molecules and solids were relaxed in rev-vdW-DF2 too, in cells and meshes of their own, and each method has one cutoff for them and the slab. Atoms count as bonded within 1.22 times the sum of their covalent radii plus 0.1 Å, and hollows of different stacking aren't told apart.", "search": "The learned potential PET-MAD began 18 scans and 40 guesses with the bonds half made, and refined the lowest, which it also tried at 24 other places. Another learned potential climbed from 32 copies of the lowest tops. DFT tried 3 of the lowest paths, and a lower one may exist. Moves between sites and conformers are taken to be faster than the step. One calculator jumped between all these structures, which is the likely cause of any warning on its trajectory's energy.", "known_errors": ["Against 15 barriers of small molecules on Ru, Rh, Ir and NiAl, derived from measurements (three are those of functionals that match molecular beams, one of them RPBE), the mean absolute error was 0.41 eV (46% of the mean size) in rev-vdW-DF2, 0.50 (55%) in r²SCAN+rVV10, 0.35 (39%) in optB88-vdW and 0.16 (18%) in RPBE. On average rev-vdW-DF2 put the 7 from the gas 0.56 eV (77%) too low, the 5 splittings on the surface 0.29 eV (31%) too low and the 3 recombinations 0.28 eV (22%) too high. In rev-vdW-DF2, 29 differences between them of over 0.2 eV (0.87 on average) were 58% off, and 86% had the right sign. So rev-vdW-DF2 missed our pass mark (0.2 eV and 25%, with differences under 50% off and 85% right in sign). RPBE met it. Trends between faces are barely tested. No measured case had a halogen, a precursor or a large ligand, or was on Mo or a silicide.", "A random 162 steps were searched again on PET-MAD alone, about three times as hard and from another seed. In rev-vdW-DF2 its top was over 0.1 eV lower (about 14% of a typical barrier) in 24, and that much higher in 11. Only 10 of the lower ones were converged saddles that lead to the products, and those were at most 0.5 eV lower.", "As a test of the program alone, VASP made r²SCAN+rVV10 single points on the same structures for 1099 steps of smaller fragments without spin. Its barriers differed from our DFT code's by a mean 0.004 eV (0.6% of their mean size), and by at most 0.03."], "outcome": "The top is a saddle that was converged on DFT's forces, with a negative curvature along its mode. DFT relaxations from its two sides gave the structures before and after it. Those could stop at 0.05 eV/Å, so either may be a shelf and no true minimum.", "top_above_the_reactants_eV": {"rev-vdW-DF2": 0.83, "r²SCAN+rVV10": 0.9, "optB88-vdW": 0.94, "RPBE": 1.11, "range": "0.28 eV, 30% of their mean size (0.11 eV without RPBE)"}, "top_above_the_free_molecule_eV": {"rev-vdW-DF2": 0.19, "r²SCAN+rVV10": 0.12, "optB88-vdW": 0.24, "RPBE": 1.17, "range": "1.05 eV, 244% of their mean size (0.12 eV without RPBE)", "signs": "agree"}, "reaction_energy_eV": {"rev-vdW-DF2": 0.1, "r²SCAN+rVV10": 0.05, "optB88-vdW": 0.23, "RPBE": 0.51, "range": "0.46 eV, 207% of their mean size (0.18 eV without RPBE)", "signs": "agree"}, "rates": {"about": "By transition-state theory, at kT/h over the highest in free energy of the top and the two sides, with no tunnelling, diffusion or count of equivalent paths. Where two fragments meet, a constant is per site, and is to be multiplied by both coverages. The adsorbate's atoms vibrate harmonically on a rigid slab, with imaginary modes and those under 50 cm⁻¹ raised to that, which understates the entropy of what is loosely bound.", "°C": [200, 300, 400], "forward": {"rev-vdW-DF2_zero_point_change_to_the_top_eV": -0.17, "rev-vdW-DF2_prefactor_over_the_top_at_300_°C_per_s": "7.5e+11", "log10_rate_constant_per_s": {"rev-vdW-DF2": [4.9, 6.1, 7.0], "r²SCAN+rVV10": [4.0, 5.4, 6.4], "optB88-vdW": [3.7, 5.1, 6.2], "RPBE": [1.9, 3.7, 4.9], "range": [3.0, 2.4, 2.1], "range_without_RPBE": [1.2, 1.0, 0.8]}}, "backward": {"rev-vdW-DF2_zero_point_change_to_the_top_eV": -0.01, "rev-vdW-DF2_prefactor_over_the_top_at_300_°C_per_s": "1.8e+13", "log10_rate_constant_per_s": {"rev-vdW-DF2": [5.5, 6.9, 7.9], "r²SCAN+rVV10": [4.2, 5.8, 7.0], "optB88-vdW": [5.7, 7.1, 8.0], "RPBE": [6.9, 8.1, 8.9], "range": [2.7, 2.3, 1.9], "range_without_RPBE": [1.5, 1.3, 1.0]}}, "from_the_gas": {"about": "Of an ideal gas that is trapped at every collision, and then either leaves or takes this step, on 15 sites a nm².", "collisions_per_site_and_s_at_10_Pa": [12000.0, 11000.0, 10000.0], "log10_chance_per_collision": {"rev-vdW-DF2": [-5.2, -4.9, -4.7], "r²SCAN+rVV10": [-4.5, -4.3, -4.2], "optB88-vdW": [-5.7, -5.3, -5.1], "RPBE": [-15.7, -13.6, -12.1], "range": [11.2, 9.3, 7.9], "range_without_RPBE": [1.2, 1.0, 0.9]}}}, "in_rev-vdW-DF2": {"apart": {"CH3CH2OH*": "O to 1 Co", "CH3CHOH*": "C to 2 Co; H to 1 Co; O to 1 Co", "H*": "H to 3 Co"}, "along_the_path": {"before": {"eV_against_the_top_on_the_structures_mesh": -0.79, "parting_C5–H7_Å": 1.11, "bonded": "O to 1 Co"}, "top": {"eV_against_the_top_on_the_structures_mesh": 0.0, "parting_C5–H7_Å": 1.55, "bonded": "C to 1 Co; H to 1 Co; O to 1 Co"}, "after": {"eV_against_the_top_on_the_structures_mesh": -0.69, "parting_C5–H7_Å": 2.65, "bonded": "C to 2 Co; H to 1 Co; H to 3 Co; O to 1 Co"}}, "at_the_top": {"bonds_to_the_slab_Å": {"C5–Co(s)": [2.17], "H7–Co(s)": [1.57], "O8–Co(s)": [2.19]}, "own_bonds_Å": {"C1–H2": 1.1, "C1–H3": 1.1, "C1–H4": 1.1, "C1–C5": 1.51, "C5–H6": 1.1, "C5–O8": 1.44, "O8–H9": 0.98}, "bader_charge_e": -0.18, "bader_charges_e": {"C1": 0.03, "H2": 0.01, "H3": 0.01, "H4": 0.03, "C5": 0.3, "H6": 0.06, "H7": -0.11, "O8": -1.05, "H9": 0.55}, "work_function_eV": {"clean": 5.21, "with_it": 4.3}, "d_band_centre_of_the_bonded_atoms_when_clean_eV": -1.39, "moment_of_the_cell_μB": {"clean": 106.89, "with_it": 106.09}, "largest_move_of_a_slab_atom_Å": 0.11, "wavenumbers_cm-1": "887i 84 91 117 212 235 251 372 445 468 613 791 894 1011 1044 1069 1222 1316 1354 1428 1433 1681 2924 2952 2988 3016 3506", "structure_Å": "C1 0.00 0.00 3.36; H2 -0.28 -1.07 3.31; H3 -0.34 0.42 4.32; H4 1.10 0.06 3.31; C5 -0.59 0.78 2.21; H6 -0.30 1.84 2.25; H7 -0.14 -0.29 1.18; O8 -2.03 0.76 2.20; H9 -2.34 -0.14 2.42; Co(s) -0.06 0.85 0.11; Co(s) -2.56 0.87 0.07"}}, "notes": ["No barrier was sought between the gas and its adsorbed state."], "run_times": ["a search for a fragment's poses with the learned potential PET-MAD (73 atoms): 787 s on 16 vCPUs (Intel Xeon).", "a search for a step's saddles with the learned potential PET-MAD (73 atoms): 1,834 s on 16 vCPUs (Intel Xeon).", "rev-vdW-DF2 search for a saddle and its ends in our DFT code, with the learned potential PET-MAD choosing the steps (73 atoms): 2,528 s on 16 vCPUs (Intel Xeon).", "rev-vdW-DF2 relaxation of a slab in our DFT code (64 atoms): 82 s on 16 vCPUs (Intel Xeon).", "rev-vdW-DF2 single point on a slab in our DFT code, with a search for lower electronic states, 3 runs (64 to 73 atoms): 125 to 431 s each on 16 vCPUs (AMD EPYC, Intel Xeon).", "r²SCAN+rVV10 single point on a slab in our DFT code, with a search for lower electronic states, 2 runs (64 to 73 atoms): 301 to 427 s each on 16 vCPUs (AMD EPYC).", "optB88-vdW single point on a slab in our DFT code, with a search for lower electronic states, 2 runs (64 to 73 atoms): 136 to 227 s each on 16 vCPUs (AMD EPYC, Intel Xeon).", "RPBE single point on a slab in our DFT code, with a search for lower electronic states, 2 runs (64 to 73 atoms): 103 to 288 s each on 16 vCPUs (AMD EPYC, Intel Xeon).", "searches for saddles and their ends with a learned potential, and not DFT (73 atoms): 25 s on one shared H100.", "rev-vdW-DF2 force constants of an adsorbate by finite differences in our DFT code, 2 runs (73 atoms): 875 to 995 s each on 16 vCPUs (AMD EPYC, Intel Xeon)."]}